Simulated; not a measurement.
{"formula": "RbLiMoO4", "space_group": "Cc", "property": "point defect", "of": {"defect": "interstitial Mo"}, "method": {"name": "r²SCAN supercell at one k-point, searched from several starting structures in PBEsol, corrected for its size, and set against HSE06's band edges", "program": "VASP 6.6.1, with our DFT code for the band edges and the permittivity, and pydefect 0.10.1 for the correction"}, "notes": ["Charges from +4 to +2 were calculated, in a supercell of 56 atoms whose images lie 11.2 Å apart. There, at one mean-value k-point, away from Γ, VASP relaxed four defect structures with PBEsol, and then, with r²SCAN, the best at each charge that the defect held. A relaxation stops, often at its first step in the second functional, once it is predicted to gain under 4 meV more in the first or 8 meV in the second, and that gain is counted. One that runs out of steps may have up to 50 meV left. The size correction (after Kumagai and Oba) uses a static permittivity of 4.9 to 5.7 by axis.", "Only its likeliest places were calculated, so a lower one may have been missed.", "The remaining notes are on the crystal's structure and ground state.", "In a wide-gap oxide of Ti, V, Nb, Ta, Mo or W, the gap in r²SCAN is typically 0 to 15% below the measured edge of absorption, by our tests."], "caution": "Some of these results are doubtful; see the notes after them.", "structure": {"cell": {"a": 9.717, "b": 5.668, "c": 10.034, "beta": 111.07}, "sites": [["Rb", "4a", 0, 0.2187, 0], ["Li", "4a", 0.1194, 0.2407, 0.3708], ["Mo", "4a", 0.2444, 0.2499, 0.7468], ["O", "4a", 0.1152, 0.0594, 0.7783], ["O", "4a", 0.2022, 0.4546, 0.2739], ["O", "4a", 0.236, 0.2118, 0.5693], ["O", "4a", 0.4243, 0.1851, 0.8661]], "relaxed_in": "r²SCAN", "starting_structure": "a calculated one from the Materials Project"}, "values": {"stable_charges": null, "transition_levels": null, "formation_energy_with_fermi_level_at_valence_band_top_eV": null, "formation_energy_with_fermi_level_in_mid_gap_eV": null}, "ground_state": {"method": "r²SCAN", "program": "our DFT code", "energy_above_hull_meV_per_atom": 0, "magnetic_order": "none"}, "notes_on_the_results": {"notes": ["The band edges are HSE06's, by our DFT code, 6.1 eV apart. Aligned by the mean electrostatic potential, HSE06's valence-band top lies 0.71 eV below r²SCAN's, and its conduction-band bottom 0.38 eV above r²SCAN's, whose gap is 5.04 eV with the supercell's settings. Unless it is said below, a deep level stays put while those edges move, so its depth changes by that edge's shift.", "The defect's levels aren't settled, since at a charge of +4 and +2 the whole cell rearranged. Started from the same rearrangement, the perfect supercell gains nothing that matters in PBEsol, so the rearrangement is the defect's own, and reaches too far for this cell.", "These further numbers aren't settled. States at a charge of +4 and +2 aren't counted, since the whole cell rearranged. If they are counted, then by r²SCAN's own states, at +4 and +2, (+4/+2) lies 1.85 eV above the valence-band top. The formation energy in mid-gap is then 4.25 eV, under the conditions of growth that favour the defect most."], "on_the_method": {"known_error": "This sort of defect wasn't checked systematically, but donors' levels deeper than 0.1 eV were 0.4 eV from measured ones on average, and anion vacancies' 0.6 eV; formation energies were 0.5 eV off for Schottky and Frenkel pairs, nearly all in halides, and a like calculation of neutral oxygen vacancies was 0.8 eV off."}}, "run_times": {"this_property": ["Our DFT code, r²SCAN single point (14 atoms, 32 k-points): 12 s on 4 vCPUs (Intel Xeon).", "Our DFT code, HSE06 single point with band energies (14 atoms, 24 k-points, bands at 2 k-points): 59 s on 16 vCPUs (Intel Xeon).", "Our DFT code, r²SCAN single point with band energies (14 atoms, 75 k-points, bands at 4 k-points): 20 s on 4 vCPUs (Intel Xeon).", "Our DFT code, r²SCAN DFPT Γ-point phonons, permittivity and Born charges with their ground state (14 atoms, 32 k-points, further k-points of its own for the field's response): 32 s on 16 vCPUs (AMD EPYC).", "pydefect, finite-size charge corrections, 6 runs: 2 s each on 4 vCPUs (AMD EPYC), summing to 12 s.", "Its runs, timed or not, include those on the perfect crystal, and any on an element, but not those behind its hull of competing phases."]}}